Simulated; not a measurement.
{"formula": "Y2IrZn", "space_group": "Fm-3m", "property": "plasma frequency and Fermi velocity", "method": {"name": "r²SCAN", "program": "The DFT code and BoltzTraP2 26.3.1", "known_error": "In our tests on 28 metals, its plasma frequencies missed the measured ones by 13% in the median and were mostly too high, most of all in the magnets Fe and FeSn, at 1.7 and 2.6 times the measured."}, "notes": ["BoltzTraP2 interpolated the bands from 220 irreducible k-points. The sums over the Fermi surface are at 300 K, without spin–orbit coupling. The plasma frequency is Drude's, unscreened. All electrons are taken to have one mean free path λ, which isn't calculated. Correlations that make electrons heavier are left out."], "values": {"plasma_frequency_eV": 5.09, "rms_fermi_velocity_1e5_m_per_s": 6.39, "resistivity_times_mean_free_path_1e-16_ohm_m2": 12.3}, "structure": {"cell": {"a": 6.944}, "sites": [["Y", "8c", 0.25, 0.25, 0.25], ["Ir", "4a", 0, 0, 0], ["Zn", "4b", 0.5, 0.5, 0.5]], "relaxed_in": "r²SCAN", "starting_structure": "a calculated one from the Materials Project"}, "ground_state": {"method": "r²SCAN", "program": "dft", "energy_above_hull_meV_per_atom": 40, "magnetic_order": "none"}, "notes_on_the_results": {"notes": ["On their own k-mesh, these sums have 0.51 states per eV and atom at the Fermi level.", "The remaining notes are on the crystal's structure and ground state.", "Another structure of this formula, one from Alexandria in space group P2_1/m, lies 31 meV per atom below the crystal."]}, "run_times": {"this_property": ["r²SCAN single point with band energies, 5 runs (4 atoms, 8×8×8 k-mesh): from 5 s (bands at 45 k-points) to 10 s (bands at 320 k-points) on 4 vCPUs (AMD EPYC), summing to 37 s.", "BoltzTraP2, band interpolation and Boltzmann transport, 3 runs (4 atoms, 3 bands): from 8 s (220 irreducible k-points) to 10 s (104 irreducible k-points) on 4 vCPUs (AMD EPYC), summing to 28 s.", "Together these used 4.3 vCPU-minutes."]}}